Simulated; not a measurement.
{"formula": "LaCuIn", "space_group": "P-62m", "property": "vacancy", "of": {"defect": "La vacancy", "charge": 0}, "method": {"name": "r²SCAN supercell, relaxed in a fixed cell", "program": "dft", "known_error": "In 25 pure metals the vacancy's energy was 0.3 eV from the measured one on average and up to 1.1 eV off; no alloy or metallic compound was checked, and of magnetic compounds only two oxides, whose O vacancies were 0.3 and 0.9 eV too high."}, "notes": ["It is in a supercell of 54 atoms that repeats every 11.4 Å.", "In the compound the chemical potential of La is at most its element's, and wherever it is lower, the vacancy costs less by as much."], "values": {"formation_energy_with_its_atom_put_in_its_element_eV": 2.86, "the_same_with_no_atom_moved_eV": 3.05, "element_as": "double hcp La (space group P6_3/mmc)", "change_of_net_moment_muB": 0.0}, "structure": {"cell": {"a": 7.578, "c": 4.257}, "sites": [["La", "3f", 0.4182, 0, 0], ["Cu", "1a", 0, 0, 0], ["Cu", "2d", "1/3", "2/3", 0.5], ["In", "3g", 0.7598, 0, 0.5]], "relaxed_in": "r²SCAN", "starting_structure": "a calculated one from the Open Quantum Materials Database"}, "ground_state": {"method": "r²SCAN", "program": "dft", "energy_above_hull_meV_per_atom": 2, "magnetic_order": "none"}, "notes_on_the_results": {"notes": ["Relaxing moves the nearest atoms: 5 Cu by 0.03 Å outwards on average; 6 In by 0.09 Å inwards on average.", "A learned potential (PET-OMat) gave DFT its first guess, and found no other low minimum by pushing the atoms around this vacancy."]}, "run_times": {"this_property": ["The learned potential PET-OMat, relaxations of a supercell with a vacancy (53 atoms, 1 defect position): 29 s on 16 vCPUs (AMD EPYC).", "r²SCAN relaxation in a fixed cell, 2 runs (3×3×3 k-mesh, 4 steps): 64 s (54 atoms) and 1.7 min (53 atoms) on 16 vCPUs (AMD EPYC).", "r²SCAN single point, 4 runs (53 atoms): from 55 s (3×3×3 k-mesh) to 4.7 min (3×3×3 k-mesh, spin-polarised) on 16 vCPUs (AMD EPYC), summing to 13 min.", "r²SCAN single point, 2 runs (9 atoms): 17 s (162 k-points) and 59 s (750 k-points) on 4 vCPUs (AMD EPYC).", "Together these used 4.5 vCPU-hours.", "Its runs, timed or not, include those on the perfect crystal, but not any shared ones behind its element's energy."]}}